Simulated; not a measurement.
{"formula": "Zr5FeRh2", "space_group": "Pbam", "property": "plasma frequency and Fermi velocity", "method": {"name": "r²SCAN", "program": "The DFT code and BoltzTraP2 26.3.1", "known_error": "In our tests on 28 metals, its plasma frequencies missed the measured ones by 13% in the median and were mostly too high, most of all in the magnets Fe and FeSn, at 1.7 and 2.6 times the measured."}, "notes": ["BoltzTraP2 interpolated the bands from 2065 irreducible k-points. The sums over the Fermi surface are at 300 K, without spin–orbit coupling. The plasma frequency is Drude's, unscreened. All electrons are taken to have one mean free path λ, which isn't calculated. Correlations that make electrons heavier are left out.", "The remaining notes are on the crystal's structure and ground state.", "r²SCAN puts the magnetic metals Cr, Fe and Co too low in energy beside many of their compounds, so one that has been made can seem unstable, most of all where that element is among its competing phases."], "structure": {"cell": {"a": 7.066, "b": 10.21, "c": 4.269}, "sites": [["Zr", "2a", 0, 0, 0], ["Zr", "4g", 0.1478, 0.2982, 0], ["Zr", "4h", 0.1806, 0.5837, 0.5], ["Fe", "2c", 0, 0.5, 0], ["Rh", "4h", 0.073, 0.8487, 0.5]], "relaxed_in": "r²SCAN", "starting_structure": "a calculated one from the Alexandria database"}, "values": {"plasma_frequency_eV": 2.18, "rms_fermi_velocity_1e5_m_per_s": 2.29, "resistivity_times_mean_free_path_1e-16_ohm_m2": 26.1, "lowest_plasma_frequency_eV": 1.87, "highest_plasma_frequency_eV": 2.48, "resistivity_times_mean_free_path_along_best_axis_1e-16_ohm_m2": 21.2, "resistivity_times_mean_free_path_along_worst_axis_1e-16_ohm_m2": 31.3}, "ground_state": {"method": "r²SCAN", "program": "dft", "energy_above_hull_meV_per_atom": 110, "magnetic_order": "none"}, "notes_on_the_results": {"notes": ["The plasma frequency is 2.48 eV along c, 2.16 along b and 1.87 along a, with a root mean square of 2.18. On their own k-mesh, these sums have 0.67 states per eV and atom at the Fermi level.", "The resistivity times λ is 21.2 × 10⁻¹⁶ Ω m² along c, 27.8 along b and 31.3 along a, with a harmonic mean of 26.1."]}, "run_times": {"this_property": ["r²SCAN single point with band energies, 11 runs (16 atoms, 144 k-points): from 18 s (bands at 320 k-points) to 77 s (bands at 770 k-points) on 16 vCPUs, summing to 8.0 min.", "BoltzTraP2, band interpolation and Boltzmann transport, 5 runs (16 atoms, 12 bands): from 3 s (132 irreducible k-points) to 27 s (2,065 irreducible k-points) on 4 vCPUs (AMD EPYC), summing to 47 s.", "Together these used 2.2 vCPU-hours."]}}